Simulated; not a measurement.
{"formula": "Y3Zn2Ge4", "space_group": "C2/m", "property": "optical response and colour of a metal", "method": {"name": "r²SCAN", "program": "dft", "known_error": "In our tests on 21 metals, its reflectance near 633 nm missed the measured one by 4 percentage points in the median, but by 19 to 28 in copper, TiN and AuAl₂, and in an earlier test by 38 in VN."}, "notes": ["The spectrum is that of independent particles, without local fields or spin–orbit coupling. The free electrons' damping isn't calculated, but taken as 0.1 eV. The transitions between bands are smeared by 0.1 eV, and their lifetimes, which would smooth peaks and dips, are left out.", "A reflectance is a flat surface's at normal incidence, and the colour is that of its mirror reflection in daylight. They and ε are means over polarisations. The film is free-standing and has that mean ε, and the sunlight is AM1.5G. The sphere is far smaller than the wavelength, and a value for a range is a mean over photon energy. The dip is the lowest clear local minimum from 390 to 750 nm, and its place is only rough.", "The lowest plasmon is taken as the first energy at which ε₁ rises through zero with an ε₂ under 2, or under 5 if that zero is sharp. The strongest peak of energy loss can lie far higher. Over 8 eV ε₁ often grazes zero, so the plasmon can be many eV wide, and another zero could have counted. Its energy hasn't been tested against measurement."], "values": {"unscreened_plasma_energy_of_free_electrons_eV": 2.9, "least_unscreened_plasma_energy_over_polarisations_eV": 2.19, "polarisation_of_plasmon_and_onset": "in the direction in which the crystal conducts best", "lowest_plasmon_eV": 15.07, "interband_onset_eV": null, "reflectance_percent": {"450 nm": 51, "550 nm": 52, "633 nm": 52, "650 nm": 52}, "permittivity_at_633_nm": {"ε1": 4.9, "ε2": 21}, "dip_in_reflectance": {"wavelength_nm": 460, "reflectance_percent": 51}, "interband_ε2": {"0.5 eV": 37, "0.75 eV": 39, "1 eV": 36, "1.25 eV": 29, "1.5 eV": 25, "2 eV": 21, "3 eV": 18, "5 eV": 9.2}, "colour_CIELAB": {"L*": 77, "a*": 0, "b*": 1, "C*": 1}, "sunlight_absorbed_by_an_opaque_piece_percent": 45, "daylight_through_a_10_nm_film_percent": 22, "width_of_hyperbolic_range_eV": 0.0, "absorption_of_a_small_sphere_in_water_um2_per_um3": {"400 to 700 nm": 12, "700 to 1350 nm": 4.6}, "mean_interband_ε2_from_800_to_2500_nm": 33}, "structure": {"cell": {"a": 11.176, "b": 4.117, "c": 8.512, "beta": 111.47}, "sites": [["Y", "2a", 0, 0, 0], ["Y", "4i", 0.3781, 0, 0.3094], ["Zn", "4i", 0.3144, 0, 0.6578], ["Ge", "4i", 0.0865, 0, 0.3944], ["Ge", "4i", 0.2877, 0, 0.9396]], "relaxed_in": "r²SCAN", "starting_structure": "a calculated one from the Alexandria database"}, "ground_state": {"method": "r²SCAN", "program": "dft", "energy_above_hull_meV_per_atom": 70, "magnetic_order": "none"}, "notes_on_the_results": {"notes": ["The free electrons' plasma energy is 2.90 eV (3.3 along b, 3.1 at 28° from c and 2.2 at 49° from a). The plasmon is given for light polarised in the direction in which the crystal conducts best. That polarisation's ε₁ first rises through zero at 0.72 eV, but with an ε₂ of 37 that is too damped to count as a plasmon. The lowest zero that is sharp, or has little loss, is the plasmon at 15.07 eV.", "For light polarised in the direction in which the crystal conducts best, the ε₂ of the transitions between bands is already over 1 at 0.3 eV, the lowest energy that is looked at, so no onset is given. A clear window, in which it stays under 1 just above the plasmon, is looked for only where the plasmon lies under 5 eV.", "At 633 nm, by axis, ε is −2.8 + 23i at 29° from c, 7.7 + 20i along b and 9.7 + 19i at 51° from a. Depending on the polarisation, the reflectance runs from 48 to 58%, a contrast of 10 points.", "The absorption of a small sphere of it in water has no strong, clear peak between 0.5 and 5 eV, but rises to 56 μm² per μm³ by 5 eV. The sphere's plasmon needs ε₁ near −3.5 and a small ε₂.", "From 1.09 eV to 3.35 eV, ε₁ is negative for one polarisation and positive for another, and that is the widest of several such stretches. But to count as hyperbolic it has to be larger in size than ε₂ in both, and no such range is 0.05 eV wide. Within that stretch it comes nearest at 1.88 eV, where ε is −3.2 + 25i at 31° from c and 9.7 + 20i at 52° from a."]}, "run_times": {"this_property": ["r²SCAN single point with independent-particle optics (9 atoms, 384 k-points, 192-point k-mesh for the optics, 125 bands, k·p interpolation between the k-points): 35 s on 16 vCPUs (AMD EPYC)."]}}